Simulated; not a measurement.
{"formula": "Ba2LaInS5", "space_group": "Cmc2_1", "property": "Pockels effect", "method": {"name": "r²SCAN perturbation theory for χ⁽²⁾, the Raman tensors and the Born charges, and r²SCAN+rVV10 finite displacements for the vibrations at Γ, in a clamped cell at 0 K and at low optical frequency", "program": "The DFT code, with our own scripts for combining those by Veithen, Gonze and Ghosez's formula", "known_error": "In our tests on ten bulk crystals with gaps over 1.5 eV in r²SCAN, a main entry was typically 16% from the measured one and 0.6 to 1.3 times it, but three or four times off against films of AlN and GaN, and other entries were rougher."}, "notes": ["r is in Voigt's notation, with x, y and z along a, b and c. Symmetry gives the entries that aren't listed, and all change sign in the inverted crystal.", "Each largest value is over all polarisations of the light and directions of the field. The field's sense, which isn't given, is the one that makes r positive, and its parts' signs follow that.", "A field E changes the refractive index n by −n³rE/2.", "The remaining notes are on the crystal's structure and ground state.", "The gap in r²SCAN+rVV10 is typically 20 to 30% too narrow, by our tests."], "values": {"largest_r_pm_per_V": 1.83, "largest_n3r_pm_per_V": 23.1, "largest_n3r_over_the_permittivity_along_the_field_pm_per_V": 1.9, "of_the_largest_r": {"light_polarised": "along b", "field": "along c", "electrons_part_pm_per_V": 0.31, "ions_part_pm_per_V": 1.52, "clamped_permittivity_along_the_field": 12.1, "vibrations_that_give_most": [{"frequency_cm-1": 39, "part_pm_per_V": 2.23, "kinetic_energy": "45% on In, 25% on Ba, 16% on S and 13% on La"}]}, "r_pm_per_V": {"r23": -1.83, "r51": 1.72, "r13": 1.48, "r33": -0.94, "r42": -0.47}, "electrons_parts_pm_per_V": {"r23": -0.31, "r51": 1.36, "r13": 1.27, "r33": -0.39, "r42": -0.32}, "ions_parts_pm_per_V": {"r23": -1.52, "r51": 0.36, "r13": 0.21, "r33": -0.55, "r42": -0.15}, "refractive_indices_for_light_polarised": {"along a": 2.372, "along b": 2.327, "along c": 2.297}}, "structure": {"cell": {"a": 4.232, "b": 18.173, "c": 12.894}, "sites": [["Ba", "4a", 0, 0.1118, 0], ["Ba", "4a", 0, 0.1312, 0.3706], ["La", "4a", 0, 0.2122, 0.6669], ["In", "4a", 0, 0.4569, 0.2416], ["S", "4a", 0, 0.0461, 0.6359], ["S", "4a", 0, 0.2882, 0.0197], ["S", "4a", 0, 0.3214, 0.3154], ["S", "4a", 0, 0.365, 0.6831], ["S", "4a", 0, 0.493, 0.9148]], "relaxed_in": "r²SCAN+rVV10", "starting_structure": "a calculated one from the Alexandria database"}, "ground_state": {"method": "r²SCAN+rVV10", "program": "dft", "energy_above_hull_meV_per_atom": 24, "magnetic_order": "none"}, "notes_on_the_results": {"notes": ["The electrons' response keeps r²SCAN's own gap, which is about 2.0 eV on its k-mesh, though a mesh can miss the band edges. The cell is clamped, as above its acoustic resonances, so the part that a piezoelectric strain adds is left out.", "An assumed error of 0.06 eV/Å² in the force constants could change the largest r by about 0.33 pm/V.", "The product n³r is largest for about the same light and field as r.", "The ratio of n³r to the clamped permittivity along the field is largest for about the same light and field as r."]}, "run_times": {"this_property": ["r²SCAN DFPT Raman tensors and χ⁽²⁾ with their ground state (18 atoms, 20 k-points, 160-point k-mesh for the density and further k-points of its own for the field's response): 5.7 min on 16 vCPUs (Intel Xeon).", "r²SCAN+rVV10 finite-difference Γ-point phonons with their ground state (18 atoms, 40 k-points): 3.9 min on 16 vCPUs (AMD EPYC).", "r²SCAN DFPT permittivity and Born charges with their ground state (18 atoms, 40 k-points, further k-points of its own for the field's response): 45 s on 16 vCPUs (AMD EPYC).", "Together these used 2.7 vCPU-hours."]}}